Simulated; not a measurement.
{"formula": "KNaGeO3", "space_group": "Pna2_1", "property": "orbital make-up of the electronic states", "method": {"name": "r²SCAN, with Löwdin's projections of the states", "program": "our DFT code", "known_error": "In our tests on 61 crystals, our DFT code and VASP agreed within 0.05 eV on a centre and 1 point on a share nine times in ten, but another choice of orbitals often changes a share by 10 to 60% of itself, and typically moves a centre by 0.1 eV, or by 0.3 for an early metal's d and 0.7 for a metal's p."}, "notes": ["Our DFT code projects the states on free atoms' orbitals, made orthogonal by Löwdin's method, and our own script averages over energy, so counts and shares are approximate.", "A shell's centre is the mean energy of the middle 80% of its filled states, over all its element's atoms, and its marks are the means around their 10% and 90% points. Its count includes its share of the bonds, so a formally empty shell has one too.", "What a shell has below the lowest energy that is counted, as in the 2s bands of N, O and F, is left out, so its count can be short.", "Energies are from the valence-band top, and states are counted down to −12 eV, or −17 for K 3p and Ge 4s. A shell may have gaps between its marks, so its centre is a mean and needn't be a level. Weight in a distant band can pull a mark far out, and the centre too.", "The shares of the highest filled and the lowest empty state are means over any states that are degenerate with them. Those within 0.3 eV can differ, since a flatter band nearby can outweigh that state.", "The remaining notes are on the crystal's structure and ground state.", "The gap in r²SCAN is typically 20 to 30% too narrow, by our tests."], "caution": "Some of these results are doubtful; see the notes after them.", "structure": {"cell": {"a": 6.89, "b": 10.643, "c": 4.765}, "sites": [["K", "4a", 0.1153, 0.2351, 0], ["Na", "4a", 0.1221, 0.9175, 0.0165], ["Ge", "4a", 0.1296, 0.5501, 0.9772], ["O", "4a", 0.0839, 0.531, 0.6031], ["O", "4a", 0.1341, 0.7078, 0.0444], ["O", "4a", 0.1633, 0.9614, 0.5352]], "relaxed_in": "r²SCAN", "starting_structure": "a calculated one from the Materials Project"}, "values": {"filled_shells": {"K 3p": {"electrons_per_atom": 6.0, "centre_eV": -11.81, "lower_mark_eV": -12.0, "upper_mark_eV": -11.7}, "Ge 4s": {"electrons_per_atom": 0.6, "centre_eV": -6.58, "lower_mark_eV": -10.0, "upper_mark_eV": -4.1}, "Ge 4p": {"electrons_per_atom": 1.0, "centre_eV": -3.44, "lower_mark_eV": -5.9, "upper_mark_eV": -1.5}, "O 2p": {"electrons_per_atom": 5.1, "centre_eV": -1.7, "lower_mark_eV": -4.8, "upper_mark_eV": -0.3}}, "shares_within_0.3_eV_of_the_valence_band_top_percent": {"O 2p": 97, "Ge 4p": 1, "the rest": 2}, "shares_within_0.3_eV_of_the_conduction_band_bottom_percent": {"O 2p": 12, "Ge 4s": 12, "the rest": 76}, "shares_of_the_highest_filled_state_percent": {"O 2p": 97, "Ge 4p": 1, "the rest": 2}, "shares_of_the_lowest_empty_state_percent": {"Ge 4s": 11, "O 2p": 10, "the rest": 79}}, "ground_state": {"method": "r²SCAN", "program": "our DFT code", "energy_above_hull_meV_per_atom": 0, "magnetic_order": "none"}, "notes_on_the_results": {"notes": ["The highest energy at which K 3p holds most of the states is −11.51 eV, and the next band begins 3.80 eV above that.", "The rest of the states lies in shells that aren't named, such as most elements' outer s, or in no orbital, as between the atoms. At the conduction-band bottom it is so large that the named shells are a poor description. Most metals' empty p shells aren't projected on, so their neighbours' counts and shares take in part of that weight."]}, "run_times": {"this_property": ["Our DFT code, r²SCAN single point with density of states (24 atoms, 72 k-points, 576-point k-mesh for the density of states): 78 s on 16 vCPUs (AMD EPYC)."]}}